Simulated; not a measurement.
{"formula": "Ti2Fe3As2", "space_group": "R3m", "property": "elastic stiffness", "method": {"name": "r²SCAN, from the stresses under strains of about 1% with the atoms relaxed, at 0 K", "program": "dft", "known_error": "In our tests of r²SCAN on semiconductors and insulators without moments, the bulk modulus was typically 6% from the measured one (167 crystals), and the shear modulus 4%, mostly too high (57)."}, "notes": ["The constants are the independent ones, in Voigt's notation, with x along a and y in the plane of a and b.", "The first three moduli are a polycrystal's, as Hill's means of Reuss's and Voigt's bounds, and they give the sound speeds and the Debye temperature. The hydrostatic bulk modulus is a single crystal's, in the limit of zero pressure. The minimum conductivity is Cahill's estimate of what vibrations alone would carry in the same solid fully disordered, at high temperature, and isn't the crystal's.", "An elastically stable crystal can still have unstable vibrations.", "The remaining notes are on the crystal's structure and ground state.", "r²SCAN puts the magnetic metals Cr, Fe and Co too low in energy beside many of their compounds, so one that has been made can seem unstable, most of all where that element is among its competing phases."], "values": {"bulk_modulus_GPa": 206, "shear_modulus_GPa": 114, "young_modulus_GPa": 289, "poisson_ratio": 0.27, "elastically_stable": true, "elastic_constants_GPa": {"C11": 368, "C12": 129, "C13": 129, "C33": 347, "C44": 110, "C14": 6.0}, "density_g_per_cm3": 7.63, "hydrostatic_bulk_modulus_GPa": 206, "bulk_modulus_bounds_GPa": [206, 206], "shear_modulus_bounds_GPa": [114, 114], "universal_anisotropy_index": 0.02, "bulk_over_shear_modulus": 1.81, "young_moduli_along_x_y_z_GPa": [299, 299, 280], "linear_compressibilities_along_x_y_z_per_TPa": [1.57, 1.57, 1.72], "longitudinal_sound_speed_km_per_s": 6.85, "transverse_sound_speed_km_per_s": 3.87, "mean_sound_speed_km_per_s": 4.3, "debye_temperature_K": 547, "minimum_lattice_thermal_conductivity_W_per_m_K": 1.5}, "structure": {"cell": {"a": 4, "c": 19.48}, "sites": [["Ti", "3a", 0, 0, 0], ["Ti", "3a", 0, 0, 0.4894], ["Fe", "3a", 0, 0, 0.1237], ["Fe", "3a", 0, 0, 0.617], ["Fe", "3a", 0, 0, 0.8718], ["As", "3a", 0, 0, 0.2503], ["As", "3a", 0, 0, 0.7419]], "relaxed_in": "r²SCAN", "starting_structure": "a calculated one from the Open Quantum Materials Database"}, "ground_state": {"method": "r²SCAN", "program": "dft", "energy_above_hull_meV_per_atom": 227, "magnetic_order": "none"}, "notes_on_the_results": {"notes": ["The remaining notes are on the crystal's structure and ground state.", "At its size, the gap in r²SCAN is typically 20 to 40% too narrow, by our tests, and can be under half the real one."]}, "run_times": {"this_property": ["r²SCAN relaxation in a fixed cell for the elastic constants, 4 runs (7 atoms, 784 k-points): from 31 s to 41 s (both of those: 4 steps) on 16 vCPUs (AMD EPYC), summing to 2.4 min."]}}